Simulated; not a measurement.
{"formula": "Rb2MoOBr5", "space_group": "I4mm", "property": "Bader charges", "method": {"name": "r²SCAN+U+rVV10 (U = 2.7 eV on Mo), with Bader's analysis of the density", "program": "our DFT code", "known_error": "In our tests on over 100 crystals, our DFT code's and VASP's mean charges of an element differed by 0.01 e in the median, and by about 0.3 e at most, in perchlorates, where our DFT code's match a calculation with all the electrons."}, "notes": ["Sites are numbered by element in the order of the structure's list, and are given only where an element's atoms differ by 0.05 e or more.", "A Bader charge is not an oxidation state: in a salt it's usually smaller, and in an alloy it also counts how the atoms share the space.", "Our own script averages the atoms' charges, and gives any maximum of the density on a bond between two like atoms of a non-metal or metalloid to those atoms.", "The remaining notes are on the crystal's structure and ground state.", "r²SCAN+U+rVV10 can choose the wrong magnetic order, or give one to a crystal that really has none.", "A U can give moments to a compound with one d electron that really has none, as it does the metal SrVO₃, and VO₂, whose ions really pair."], "caution": "The crystal's structure or ground state is in some doubt; see the notes after the results.", "structure": {"cell": {"a": 7.427, "c": 9.984}, "sites": [["Rb", "4b", 0, 0.5, 0], ["Mo", "2a", 0, 0, 0.2273], ["O", "2a", 0, 0, 0.0592], ["Br", "2a", 0, 0, 0.4983], ["Br", "8c", 0.2436, 0.2436, 0.2505]], "relaxed_in": "r²SCAN+U+rVV10 (U = 2.7 eV on Mo)", "starting_structure": "a guess, made by putting other elements into another crystal's structure, and relaxing or resizing it with learned potentials"}, "values": {"mean_charges_e": {"Rb": 0.87, "Mo": 2.08, "O": -0.8, "Br": -0.6}, "charges_of_unlike_sites_e": {"Br1": -0.69, "Br2": -0.58}, "mean_basin_volumes_Å3": {"Rb": 28.7, "Mo": 12.2, "O": 20.9, "Br": 36.7}}, "ground_state": {"method": "r²SCAN+U+rVV10", "program": "our DFT code", "energy_above_hull_meV_per_atom": 13, "magnetic_order": "antiferromagnetic"}, "notes_on_the_results": {"notes": ["The remaining notes are on the crystal's structure and ground state.", "The gap in r²SCAN+U+rVV10 may be too narrow, but a U on Mo or W can also open a gap in a crystal that is really a metal."]}, "run_times": {"this_property": ["Our DFT code, r²SCAN+U+rVV10 single point with Bader charges (18 atoms, 72 k-points, spin-polarised): 78 s on 16 vCPUs (Intel Xeon)."]}}